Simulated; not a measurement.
{"formula": "K4Ca(CN2)3", "space_group": "Im-3m", "property": "electric field gradients and quadrupole couplings", "method": {"name": "r²SCAN", "program": "dft", "known_error": "In our tests on 74 crystals, 83 quadrupole couplings of various elements lay typically 10% from the measured ones, and within 25% four times in five, though small ones can be far off."}, "notes": ["The gradients are for atoms at rest. Vzz is the tensor's principal value of largest size. A coupling is the size of eQVzz/h, for the isotope's tabulated quadrupole moment Q (Stone, IAEA, INDC(NDS)-0833, 2021).", "The remaining notes are on the crystal's structure and ground state.", "The gap in r²SCAN is typically 20 to 30% too narrow, by our tests."], "caution": "The crystal's structure or ground state is in some doubt; see the notes after the results.", "values": {"sites": {"K": {"Vzz_1e21_V_per_m2": -0.21, "asymmetry": 0.0, "isotope": "39K", "quadrupole_coupling_size_MHz": 0.306, "highest_NQR_line_MHz": 0.153}, "Ca": {"Vzz_1e21_V_per_m2": 0.0}, "C": {"Vzz_1e21_V_per_m2": -3.7, "asymmetry": 0.0}, "N": {"Vzz_1e21_V_per_m2": 2.1, "asymmetry": 0.0, "Vzz_axis": "along ⟨100⟩ (towards a neighbouring C)", "isotope": "14N", "quadrupole_coupling_size_MHz": 1.04, "highest_NQR_line_MHz": 0.778}}}, "structure": {"cell": {"a": 7.632}, "sites": [["K", "8c", 0.25, 0.25, 0.25], ["Ca", "2a", 0, 0, 0], ["C", "6b", 0, 0.5, 0.5], ["N", "12e", 0.3379, 0, 0]], "relaxed_in": "r²SCAN", "starting_structure": "a calculated one, made by putting other elements into a structure from the Materials Project or the Crystallography Open Database and relaxing it with the learned potential PET-OMat"}, "ground_state": {"method": "r²SCAN", "program": "dft", "energy_above_hull_meV_per_atom": 41, "magnetic_order": "none"}, "notes_on_the_results": {"notes": ["Among the atoms of N, Vzz lies along 3 different directions.", "By Löwdin's projections, N's p orbital along the axis of Vzz holds 1.37 electrons, and the two across it 1.46 each on average. These counts move charge from anions to cations, so they compare only between sites with like neighbours, and to about 0.03 electron. In our tests an imbalance of under 0.2 electron followed the gradient poorly.", "The remaining notes are on the crystal's structure and ground state.", "The crystal lies 41 meV per atom above another structure of this formula, one from our own calculations in space group R-3m."]}, "run_times": {"this_property": ["r²SCAN single point with electric field gradients (14 atoms, 6×6×6 k-mesh): 8 s on 4 vCPUs (Intel Xeon).", "r²SCAN single point (14 atoms, 6×6×6 k-mesh): 11 s on 4 vCPUs (Intel Xeon).", "Together these used 76 vCPU-seconds."]}}